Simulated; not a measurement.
{"formula": "LaPdSn4", "space_group": "Cmcm", "property": "electric field gradients and quadrupole couplings", "method": {"name": "r²SCAN", "program": "our DFT code", "known_error": "In our tests on 74 crystals, 83 quadrupole couplings of various elements lay typically 10% from the measured ones, and within 25% four times in five, though small ones can be far off."}, "notes": ["The gradients are for atoms at rest. Vzz is the tensor's principal value of largest size. A coupling is the size of eQVzz/h, for the isotope's tabulated quadrupole moment Q (Stone, IAEA, INDC(NDS)-0833, 2021). A site's number counts its element's sites in the structure's order.", "Spin–orbit coupling is left out, which can move the gradients at and beside Sn. In our tests it moved some heavy elements' by next to nothing, and Bi's in Bi₂Se₃ by over half.", "The gradient at Pd is what is left of large parts that cancel. In our repeats of gradients over 0.3 × 10²¹ V/m² that passed our other checks, our DFT code's and VASP's sizes differed by over a quarter at 3 of 36 sites of Pd and 12 of 55 of Pt."], "caution": "Some of these results are doubtful; see the notes after them.", "values": {"sites": {"La": {"Vzz_1e21_V_per_m2": 6.36, "asymmetry": 0.1, "Vzz_axis": "along b (towards a neighbouring Sn)", "isotope": "139La", "quadrupole_coupling_size_MHz": 31.7, "highest_NQR_line_MHz": 6.78}, "Pd": {"Vzz_1e21_V_per_m2": 0.84, "asymmetry": 0.33, "isotope": "105Pd", "quadrupole_coupling_size_MHz": 13.4, "highest_NQR_line_MHz": 3.93}, "Sn1": {"Vzz_1e21_V_per_m2": -16.8, "asymmetry": 0.91}, "Sn2": {"Vzz_1e21_V_per_m2": 19.8, "asymmetry": 0.06}, "Sn3": {"Vzz_1e21_V_per_m2": -7.66, "asymmetry": 0.57}}}, "structure": {"cell": {"a": 4.414, "b": 21.344, "c": 6.566}, "sites": [["La", "4c", 0, 0.4021, 0.25], ["Pd", "4c", 0, 0.6937, 0.25], ["Sn", "4a", 0, 0, 0], ["Sn", "4c", 0, 0.5688, 0.25], ["Sn", "8f", 0, 0.1968, -0.0023]], "relaxed_in": "r²SCAN", "starting_structure": "a calculated one from the Alexandria database"}, "ground_state": {"method": "r²SCAN", "program": "our DFT code", "energy_above_hull_meV_per_atom": 63, "magnetic_order": "none"}, "notes_on_the_results": {"notes": ["At Pd, Sn1, Sn2 and Sn3, a coarser mesh of k-points may change the gradient by up to a quarter, or by 0.04 × 10²¹ V/m² where it is small.", "Where the asymmetry is near 1, Vzz's sign and axis say little.", "The remaining notes are on the crystal's structure and ground state.", "The crystal's relaxation moved far from the starting structure."]}, "run_times": {"this_property": ["Our DFT code, r²SCAN single point with electric field gradients, 2 runs (12 atoms): 14 s (336 k-points) and 18 s (630 k-points) on 16 vCPUs (AMD EPYC)."]}}